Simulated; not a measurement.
{"conductor": "Ir (fcc)", "boundary": "Σ5 (210)[001] symmetric tilt boundary", "disorientation_deg": 36.9, "guest": "B", "series": ["The resistance that guests add to the Σ5 (210)[001] symmetric tilt boundary of Ir (fcc)", "The resistance that B adds to conductors' grain boundaries"], "method": "Landauer transmission at zero bias between two semi-infinite perfect crystals, from plane-wave PAW DFT in our DFT code, in r²SCAN, PBEsol, LAK (the meta-GGA of Lebeda, Aschebrock and Kümmel) and PBEsol+SOC (with spin–orbit coupling), all on one structure. The junction's potential comes from a slab of 56 atoms, with about 15 Å or more of each crystal, k-points that span 38 Å or more, a Gaussian smearing of 0.1 eV and no search for lower electronic states. Each crystal's potential comes from a bulk run of its own. The plane waves fade out smoothly around 570 eV in r²SCAN, 330 eV in PBEsol, 570 eV in LAK and 330 eV in PBEsol+SOC. The conductance per area, G, is averaged over the electrons' energies at 300 K, with the atoms at rest, and is summed over 914 inequivalent k-points in r²SCAN, which the program refined. With G₁ and G₂ the perfect crystals' ballistic conductances, the specific resistance is 1/G − (1/G₁ + 1/G₂)/2, a formula that takes the arriving electrons' directions to be randomised. 1 fΩ m² is 10⁻¹⁵ Ω m². Those sizes and methods are of the cell with 6.05 guests per nm². The clean boundary has the same cutoffs, in its own repeat.", "structure_found_by": "The clean boundary is flat, ordered and at 0 K. 5,099 trials on interatomic potentials, ranked by the learned potential PET-MAD, proposed its forms. r²SCAN relaxed the best in a periodic bicrystal, whose boundaries are about 13 Å apart, and this is the lowest that ended soundly, or the simplest that ties with it. It was then set between two perfect crystals at r²SCAN's lattice, which were held at the offset of that bicrystal's grains, and r²SCAN relaxed the 18 Å between them again, in a slab with about 7 Å or more of each. At 1.21 guests per nm², a learned potential proposed the guest's sites, r²SCAN relaxed 6 of them, and the lowest sound one was taken. Each denser cell starts from that site in a smaller repeat, with no new search, so it needn't be the lowest form at its coverage, and whether it would form wasn't calculated. Every cell was relaxed as a bicrystal with guests at one of its two boundaries, whose grains could part and slide, and then between perfect crystals as the clean one was. The guests are an ordered array, and not a random one. The dilute guest had no moment over 0.1 μB, so no cell has spin.", "tests": "On 15 ordered grain boundaries in 11 conductors, 25 Å of each crystal in the slab changed the resistance by at most 0.5%. Relaxing a region about 10 Å thicker around each of those boundaries changed its resistance by at most 2%. As a second code, SIESTA with TBtrans repeated 200 of our smaller ordered boundaries in PBEsol, on the same structures and by the same formula. Of those, 95 had a guest, and 183 were drawn at random. It gave no result on 2 more. Our DFT code's whole resistance differed from SIESTA's by a median 1.3%, and by at most 20%. In seven null tests, in which the guest was the host's own atom in a shaken supercell, the resistance came within 1.5% of the clean boundary's, and our margin for a real change is twice that. Without the refined run, what the guests add in the main method moved by a median 0.2% of the clean boundary's resistance, and by at most 3%, in 51 cells of 19 cases. A null test at copper's coherent twin was then 3.6% off, so without that run the margin is 7% at a boundary that reflects under a tenth.", "lab_check": "We found no usable measurement of what a known amount of an impurity adds to a boundary's resistance. On elemental metals' clean boundaries this method missed its lab check, as in earlier studies, since real polycrystals resisted up to several times as much.", "the_dilute_site": {"about": "In r²SCAN, PBEsol and RPBE, on r²SCAN's structures, scaled to each method's lattice, at a fixed length and at 0 K. A negative energy favours the boundary over the guest's lowest site in the bulk. In 20 tests, twice the area moved such an energy by about 0.04 eV on average (3 to 6% of the mean size), and by 0.2 eV at most. The lab check above isn't of these energies.", "sort": "an added atom", "distance_from_the_boundary's_plane_A": 0.03, "segregation_energy_eV": {"r²SCAN": -1.85, "PBEsol": -1.9, "RPBE": -1.69}}, "by_coverage": [{"guests_per_nm2": 1.21, "guests'_spacing_along_their_rows_and_between_those_A": [8.6, 9.6], "doubts": ["Some of these results are doubtful; see the notes after them."], "results": {"r²SCAN": {"specific_resistance_fOhm_m2": 0.456, "conductance_per_fOhm_m2": 1.06, "perfect_crystal's_ballistic_conductance_per_fOhm_m2": 2.05, "percent_of_channels_reflected": 48.4, "program's_estimate_of_the_k_sum's_error_in_the_conductance_percent": 0.8}, "PBEsol": {"specific_resistance_fOhm_m2": 0.448, "conductance_per_fOhm_m2": 1.073, "perfect_crystal's_ballistic_conductance_per_fOhm_m2": 2.07, "percent_of_channels_reflected": 48.1, "program's_estimate_of_the_k_sum's_error_in_the_conductance_percent": 0.8}, "LAK": {"specific_resistance_fOhm_m2": 0.482, "conductance_per_fOhm_m2": 1.024, "perfect_crystal's_ballistic_conductance_per_fOhm_m2": 2.02, "percent_of_channels_reflected": 49.3, "program's_estimate_of_the_k_sum's_error_in_the_conductance_percent": 0.8}, "PBEsol+SOC": {"specific_resistance_fOhm_m2": 0.5, "conductance_per_fOhm_m2": 0.9891, "perfect_crystal's_ballistic_conductance_per_fOhm_m2": 1.96, "percent_of_channels_reflected": 49.4, "program's_estimate_of_the_k_sum's_error_in_the_conductance_percent": 0.9}}, "clean_boundary's_specific_resistance_fOhm_m2": {"r²SCAN": 0.456, "PBEsol": 0.448, "LAK": 0.485, "PBEsol+SOC": 0.496}, "added_resistance_fOhm_m2": {"r²SCAN": 0.0, "PBEsol": 0.0, "LAK": -0.003, "PBEsol+SOC": 0.004}, "added_as_percent_of_the_clean": {"r²SCAN": 0, "PBEsol": 0, "LAK": -1, "PBEsol+SOC": 1}, "agreement": "The change is within our margin of 3% in every method.", "in_r²SCAN": {"guest's_neighbours_within_1.25_times_its_shortest_bonds_A": {"Ir": [2.09, 2.09, 2.12, 2.12, 2.22, 2.22]}, "widening_over_the_clean_boundary_A": 0.07, "grains'_slide_from_the_start_A": 0.02, "largest_change_in_a_distance_under_3.5_A_from_the_start_A": 0.01, "guest's_Bader_charge_e": 0.35}, "notes_on_the_results": {"doubts": ["In r²SCAN and PBEsol and LAK and PBEsol+SOC this cell or the clean one lacks the second, refined self-consistent run, so their difference is less sure."]}}, {"guests_per_nm2": 3.03, "guests'_spacing_along_their_rows_and_between_those_A": [4.7, 7.0], "doubts": ["Some of these results are doubtful; see the notes after them."], "results": {"r²SCAN": {"specific_resistance_fOhm_m2": 0.471, "conductance_per_fOhm_m2": 1.043, "perfect_crystal's_ballistic_conductance_per_fOhm_m2": 2.05, "percent_of_channels_reflected": 49.1, "program's_estimate_of_the_k_sum's_error_in_the_conductance_percent": 0.8}, "PBEsol": {"specific_resistance_fOhm_m2": 0.464, "conductance_per_fOhm_m2": 1.054, "perfect_crystal's_ballistic_conductance_per_fOhm_m2": 2.06, "percent_of_channels_reflected": 48.9, "program's_estimate_of_the_k_sum's_error_in_the_conductance_percent": 0.8}, "LAK": {"specific_resistance_fOhm_m2": 0.495, "conductance_per_fOhm_m2": 1.01, "perfect_crystal's_ballistic_conductance_per_fOhm_m2": 2.02, "percent_of_channels_reflected": 50.0, "program's_estimate_of_the_k_sum's_error_in_the_conductance_percent": 0.8}, "PBEsol+SOC": {"specific_resistance_fOhm_m2": 0.525, "conductance_per_fOhm_m2": 0.9649, "perfect_crystal's_ballistic_conductance_per_fOhm_m2": 1.96, "percent_of_channels_reflected": 50.7, "program's_estimate_of_the_k_sum's_error_in_the_conductance_percent": 0.9}}, "clean_boundary's_specific_resistance_fOhm_m2": {"r²SCAN": 0.456, "PBEsol": 0.448, "LAK": 0.485, "PBEsol+SOC": 0.496}, "added_resistance_fOhm_m2": {"r²SCAN": 0.016, "PBEsol": 0.016, "LAK": 0.01, "PBEsol+SOC": 0.029}, "added_as_percent_of_the_clean": {"r²SCAN": 3, "PBEsol": 4, "LAK": 2, "PBEsol+SOC": 6}, "agreement": "The change is within our margin of 3% in some of the methods.", "in_r²SCAN": {"guest's_neighbours_within_1.25_times_its_shortest_bonds_A": {"Ir": [2.09, 2.09, 2.14, 2.14, 2.22, 2.22]}, "widening_over_the_clean_boundary_A": 0.17, "grains'_slide_from_the_start_A": 0.03, "largest_change_in_a_distance_under_3.5_A_from_the_start_A": 0.16, "guest's_Bader_charge_e": 0.35}, "notes_on_the_results": {"doubts": ["In r²SCAN and PBEsol and LAK and PBEsol+SOC this cell or the clean one lacks the second, refined self-consistent run, so their difference is less sure.", "In the transmission's longer slab r²SCAN leaves a force of 0.10 eV/Å on a relaxed atom."]}}, {"guests_per_nm2": 6.05, "guests'_spacing_along_their_rows_and_between_those_A": [3.8, 4.3], "doubts": ["Some of these results are doubtful; see the notes after them."], "results": {"r²SCAN": {"specific_resistance_fOhm_m2": 0.951, "conductance_per_fOhm_m2": 0.6952, "perfect_crystal's_ballistic_conductance_per_fOhm_m2": 2.05, "percent_of_channels_reflected": 66.1, "program's_estimate_of_the_k_sum's_error_in_the_conductance_percent": 0.8}, "PBEsol": {"specific_resistance_fOhm_m2": 0.918, "conductance_per_fOhm_m2": 0.7129, "perfect_crystal's_ballistic_conductance_per_fOhm_m2": 2.07, "percent_of_channels_reflected": 65.5, "program's_estimate_of_the_k_sum's_error_in_the_conductance_percent": 0.8}, "LAK": {"specific_resistance_fOhm_m2": 1.01, "conductance_per_fOhm_m2": 0.6631, "perfect_crystal's_ballistic_conductance_per_fOhm_m2": 2.02, "percent_of_channels_reflected": 67.2, "program's_estimate_of_the_k_sum's_error_in_the_conductance_percent": 0.8}, "PBEsol+SOC": {"specific_resistance_fOhm_m2": 0.909, "conductance_per_fOhm_m2": 0.7041, "perfect_crystal's_ballistic_conductance_per_fOhm_m2": 1.96, "percent_of_channels_reflected": 64.0, "program's_estimate_of_the_k_sum's_error_in_the_conductance_percent": 0.9}}, "clean_boundary's_specific_resistance_fOhm_m2": {"r²SCAN": 0.456, "PBEsol": 0.448, "LAK": 0.485, "PBEsol+SOC": 0.496}, "added_resistance_fOhm_m2": {"r²SCAN": 0.495, "PBEsol": 0.471, "LAK": 0.529, "PBEsol+SOC": 0.413}, "added_as_percent_of_the_clean": {"r²SCAN": 109, "PBEsol": 105, "LAK": 109, "PBEsol+SOC": 83}, "agreement": "All 4 methods with a value have it raise the resistance, by 83% to 109%.", "in_r²SCAN": {"guest's_neighbours_within_1.25_times_its_shortest_bonds_A": {"Ir": [2.06, 2.12, 2.12, 2.15, 2.19]}, "widening_over_the_clean_boundary_A": 0.29, "grains'_slide_from_the_start_A": 0.59, "largest_change_in_a_distance_under_3.5_A_from_the_start_A": 0.75, "guest's_Bader_charge_e": 0.41}, "notes_on_the_results": {"doubts": ["From its start at the searched site the grains slid by 0.6 Å, and neighbours' distances changed by up to 0.8 Å. So the boundary has changed its form, and the added resistance includes that.", "In r²SCAN and PBEsol and LAK and PBEsol+SOC this cell or the clean one lacks the second, refined self-consistent run, so their difference is less sure.", "In the transmission's longer slab r²SCAN leaves a force of 0.12 eV/Å on a relaxed atom."]}}], "the_boundary": {"about": "In r²SCAN, for the clean boundary in the periodic bicrystal. A bond joins atoms within 3.28 Å. An atom is disturbed if its neighbours lie, as a root mean square, over a tenth of the shortest bond from their places in either grain.", "lattice_constants_A": [3.845, 3.845, 3.845], "energy_J_m2": 1.634, "excess_volume_A3_per_A2": 0.4, "repeat's_area_A2": 16.5, "the_boundary's_plane_is": "a mirror", "disturbed_atoms_per_nm2": 30.3, "net_bonds_missing_per_nm2": 18.2, "shortest_distances_A": {"bicrystal": {"Ir–Ir": 2.41}, "bulk": {"Ir–Ir": 2.72}}}, "structure_at_6.05_guests_per_nm2": {"guest's_place_among_the_atoms_between_counted_from_0": 11, "repeat_in_the_plane_A": [[3.845, 0.0, 0.0], [1.9225, 4.2988, 0.0]], "lower_crystal": {"fills_the_heights_below_A": 4.043, "vectors_A": [[-3.845, 0.0, 0.0], [-1.9225, -4.2988, 0.0], [-1.9225, -1.7195, 0.8598]], "atoms_A": [["Ir", 3.846, 1.256, 7.052]]}, "atoms_between_A": [["Ir", 3.845, 2.123, 4.461], ["Ir", 1.923, 0.396, 5.33], ["Ir", 1.923, 2.976, 6.197], ["Ir", 3.845, 1.26, 7.026], ["Ir", 3.845, 3.831, 7.923], ["Ir", 1.923, 2.117, 8.777], ["Ir", 3.845, 0.402, 9.613], ["Ir", 3.845, 2.967, 10.484], ["Ir", 1.922, 1.213, 11.411], ["Ir", 1.922, 3.814, 12.147], ["Ir", 3.845, 2.078, 13.099], ["B", 1.922, 1.316, 13.563], ["Ir", 1.922, 3.203, 14.679], ["Ir", 1.921, 0.583, 15.49], ["Ir", 3.844, 2.388, 16.344], ["Ir", 1.921, 4.093, 17.19], ["Ir", 1.921, 1.5, 18.064], ["Ir", 3.844, 3.23, 18.902], ["Ir", 3.844, 0.655, 19.799], ["Ir", 1.921, 2.363, 20.642], ["Ir", 3.844, 4.081, 21.485], ["Ir", 3.844, 1.511, 22.367]], "upper_crystal": {"fills_the_heights_above_A": 22.786, "vectors_A": [[3.845, 0.0, 0.0], [1.9225, 4.2988, 0.0], [1.9225, 1.7195, 0.8598]], "atoms_A": [["Ir", 1.921, 2.364, 20.636]]}}, "run_times": ["r²SCAN relaxation between two leads, in our DFT code, 2 runs (37 to 38 atoms): 56 to 92 s each on 16 vCPUs (AMD EPYC).", "r²SCAN relaxation of a bicrystal and its third vector, in our DFT code (151 atoms): 451 s on 32 vCPUs (Intel Xeon).", "r²SCAN relaxation of a bicrystal and its third vector, in our DFT code (150 atoms): 14 s on one H100.", "r²SCAN relaxation between two leads, in our DFT code (186 atoms): 41 s on one H100.", "r²SCAN transmission in our DFT code (276 atoms): 616 s on one H100.", "PBEsol transmission in our DFT code (276 atoms): 408 s on one H100.", "LAK transmission in our DFT code (276 atoms): 597 s on one H100.", "PBEsol+SOC transmission in our DFT code, 2 runs (111 to 276 atoms): 387 to 3,066 s each on one H100.", "r²SCAN transmission in our DFT code, 2 runs (55 to 56 atoms): 413 to 713 s each on 16 vCPUs (AMD EPYC).", "PBEsol transmission in our DFT code, 2 runs (55 to 56 atoms): 416 to 478 s each on 16 vCPUs (AMD EPYC).", "LAK transmission in our DFT code, 2 runs (55 to 56 atoms): 448 to 937 s each on 16 vCPUs (AMD EPYC).", "PBEsol+SOC transmission in our DFT code, 2 runs (55 to 56 atoms): 1,700 to 3,460 s each on 32 vCPUs (Intel Xeon).", "r²SCAN relaxation of a bicrystal and its third vector, in our DFT code, 4 runs (30 to 61 atoms): 53 to 157 s each on 16 vCPUs (AMD EPYC).", "r²SCAN relaxation between two leads, in our DFT code (75 atoms): 113 s on 32 vCPUs (AMD EPYC).", "r²SCAN transmission in our DFT code (111 atoms): 857 s on 32 vCPUs (AMD EPYC).", "PBEsol transmission in our DFT code (111 atoms): 1,878 s on 32 vCPUs (Intel Xeon).", "LAK transmission in our DFT code (111 atoms): 1,005 s on 32 vCPUs (AMD EPYC)."]}